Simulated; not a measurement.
{"formula": "Mo3B2", "space_group": "P4/mbm", "property": "vacancy", "of": {"defect": "Mo vacancy", "site": ["Mo", "2a", 0, 0, 0], "charge": 0}, "method": {"name": "r²SCAN supercell, relaxed in a fixed cell", "program": "dft", "known_error": "In 25 pure metals the vacancy's energy was 0.3 eV from the measured one on average and up to 1.1 eV off; no alloy or metallic compound was checked, and of magnetic compounds only two oxides, whose O vacancies were 0.3 and 0.9 eV too high."}, "notes": ["It is in a supercell of 80 atoms that repeats every 10.6 Å.", "An element's sites are numbered in the order in which the structure lists them."], "caution": "Some of these results are doubtful; see the notes after them.", "values": {"formation_energy_with_its_atom_put_in_its_element_eV": 1.44, "the_same_with_no_atom_moved_eV": 1.67, "element_as": "bcc Mo (space group Im-3m)", "change_of_net_moment_muB": 0.0}, "structure": {"cell": {"a": 6.01, "c": 3.145}, "sites": [["Mo", "2a", 0, 0, 0], ["Mo", "4h", 0.1729, 0.6729, 0.5], ["B", "4g", 0.3877, 0.8877, 0]], "relaxed_in": "r²SCAN", "starting_structure": "a calculated one from the Materials Project"}, "ground_state": {"method": "r²SCAN", "program": "dft", "energy_above_hull_meV_per_atom": 21, "magnetic_order": "none"}, "notes_on_the_results": {"notes": ["Of the sites that DFT relaxed, the cheapest is Mo1.", "Relaxing moves the nearest atoms: 4 B by 0.03 Å inwards on average; 8 Mo by 0.06 Å inwards on average.", "The final run's finer k-points raised the vacancy's energy by 0.15 eV, which is included. A learned potential (PET-OMat) gave DFT its first guess, and found no other low minimum by pushing the atoms around this vacancy. A further site was relaxed only with that potential, which puts Mo2 higher, though it can misrank them.", "The crystal lies above a mixture that has elemental Mo, so Mo's chemical potential in it may be above the element's, which would raise the energy by as much."]}, "run_times": {"this_property": ["The learned potential PET-OMat, relaxations of a supercell with a vacancy (79 atoms, 2 defect positions): 38 s on 16 vCPUs (AMD EPYC).", "r²SCAN relaxation in a fixed cell, 2 runs (3×3×3 k-mesh, 4 steps): 25 s (80 atoms) and 33 s (79 atoms) on 16 vCPUs (AMD EPYC).", "r²SCAN single point, 4 runs (79 atoms): from 22 s (3×3×3 k-mesh) to 93 s (192 k-points) on 16 vCPUs (AMD EPYC), summing to 3.1 min.", "r²SCAN single point, 2 runs (10 atoms): 7 s (216 k-points) and 17 s (1,536 k-points) on 4 vCPUs (AMD EPYC).", "Together these used 78 vCPU-minutes.", "Its runs, timed or not, include those on the perfect crystal, but not any shared ones behind its element's energy."]}}